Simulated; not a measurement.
{"material": "amorphous SiO₂/largely crystalline HfO₂ with an oxide layer of 75% B and 25% Sm", "family": "dipole layers between amorphous silica and largely crystalline hafnia", "design": {"dopant": "Sm", "codopant": "B", "share": 75}, "added_cations_1e14_per_cm2": {"B": 5.44, "Sm": 1.81}, "method": "Learned potentials made this structure. NEP89 quenched the two films, and PET-MAD relaxed them, and then, with every mass set to 25 u, melted the middle of the stack at 5000 K, held it at 3200 K for 4.5 ps, cooled it to 1400 K in 9 ps and then to 100 K, and relaxed it. r²SCAN in our DFT code at 500 eV (PAW, Γ point, dipole correction) then relaxed it for up to 12 steps, towards 0.12 eV/Å. Atoms tagged 0 stayed where the potentials put them, and those tagged 2 moved as one body. The undoped stacks' and crystalline oxides' values were calculated beforehand in our DFT code, with the same PAW files. A threshold shift is the vacuum step of a blank, which is the same stack with a layer of HfO₂, less this stack's. The learned potential is poor for open 4f shells, so it melted Y in place of Sm, and only the DFT relaxation tells the two apart. There Sm is trivalent, with its 4f electrons held in the core, so their levels are left out of the gap.", "check_against_measurements": "This method missed its check: for six elements, differences between mean shifts were 0.32 V off, where 0.25 was allowed and predicting no change gives 0.44. That supports a large change's direction, and not its size. The other quantities are unchecked. No measured shift was compared for B. No measured shift was compared for Sm.", "limits": "There is no silicon channel, gate metal or fixed charge, and the layer was put at the interface by hand. The potentials have no explicit long-range electrostatics. PET-MAD's energies favour large dipoles more than r²SCAN's do, so it probably exaggerates differences between layers. The slab's free faces can set its gap. The melt's height is fixed by an assumed volume for each oxide, which the added thickness mostly repeats.", "note": "This is one small glass. Its step scatters from glass to glass by 0.6 to 1.2 V, depending on the layer, so only the mean of many is a prediction. A state's shares are as our DFT code divides it among the atoms, and another division would give other shares.", "caution": "Some of these results are doubtful; see the notes after them.", "zero_of_the_shifts": "The blank only adds HfO₂ to HfO₂, which should shift nothing, yet its vacuum step lies 0.26 ± 0.05 V from that of the stack with no layer, for an unknown cause. So the zero of these shifts is unsure by about that much, and those from the blank were mostly more negative than the measured ones. This layer's mean shift is negative from the blank and positive from the stack with no layer, so the calculation doesn't show which way it moves a threshold.", "threshold_shift_of_all_cells_V": {"mean": -0.208, "standard_error": 0.078, "cells": 127, "mean_from_the_stack_with_no_layer": 0.052}, "r2SCAN": {"vacuum_step_hafnia_less_silica_eV": -1.305, "slab_gap_eV": 4.424, "highest_filled_state_shares": {"Si": 0.05, "O": 0.94, "Hf": 0.0, "Sm": 0.01, "B": 0.0}, "lowest_empty_state_shares": {"Si": 0.0, "O": 0.39, "Hf": 0.61, "Sm": 0.0, "B": 0.0}, "threshold_shift_V": -0.716, "largest_force_left_eV_per_angstrom": 0.065, "dopants": {"B": {"effective_coordination_number": 2.95, "oxygen_bond_angstrom": 1.37, "share_of_its_oxygens_on_Si": 0.24, "share_of_its_oxygens_on_Hf": 0.65}, "Sm": {"effective_coordination_number": 5.0, "oxygen_bond_angstrom": 2.32, "share_of_its_oxygens_on_Si": 0.36, "share_of_its_oxygens_on_Hf": 0.55}}, "Si_O_Si_bridges": 43, "oxygens_on_one_Si": 10, "O_O_bonds": 0}, "structure_from_the_learned_potentials": {"cell_angstrom": [10.5, 10.5, 29.0], "elements": "Si O O Si O O Si O O O O O O O O O O O Si Si O Si O O O O Si Si O O Si O O Si Si O Si O Si Si O O O O Si Si O O O O O O O Si Si O O O Si Si Si O O Si O O O Si O O O Si O Hf Hf O Hf O O O Hf O O Hf O O O O O O Hf Hf Hf O O O O Hf O Hf Hf O O Hf Hf O O Hf O Hf Hf O Hf O Hf O Hf O O O O O Hf O O Hf O O O Hf O O O O O O O O O O O Hf O Hf Sm B B O O O O B O B O B O O O O B Sm O O", "tags": "11011001011100100110111101100100010001010000011110010010001101101000101011122212211221222112121122221112122112222112111122112212112121122122111211111111111111111111", "positions_angstrom": [[5.81, 10.233, 13.971], [3.337, 6.449, 10.1], [6.627, 9.704, 5.595], [10.253, 9.706, 13.794], [7.467, 6.631, 12.52], [6.718, 4.893, 7.789], [4.509, 2.993, 8.502], [5.879, 2.953, 9.356], [7.6, 8.615, 7.887], [10.369, 0.468, 12.774], [5.559, 5.269, 11.662], [6.831, 9.741, 10.294], [5.556, 5.339, 5.452], [1.045, 4.351, 6.113], [4.013, 9.951, 10.166], [8.348, 3.036, 8.452], [1.243, 9.675, 5.726], [7.659, 4.776, 10.294], [0.706, 6.405, 11.012], [0.204, 8.68, 6.503], [4.527, 10.022, 12.951], [7.007, 0.409, 11.406], [6.12, 8.925, 14.811], [0.997, 7.82, 10.307], [4.457, 6.346, 7.572], [8.396, 1.148, 11.084], [4.231, 0.315, 11.547], [7.862, 9.688, 6.672], [9.864, 2.401, 6.416], [2.346, 3.35, 11.067], [4.021, 10.445, 8.612], [7.293, 3.114, 6.004], [2.915, 6.08, 5.479], [0.996, 3.456, 10.061], [3.371, 5.82, 8.634], [4.822, 3.277, 6.923], [7.117, 3.914, 9.033], [0.666, 5.029, 10.166], [1.555, 5.878, 6.368], [6.864, 5.959, 11.123], [3.652, 4.265, 9.052], [3.831, 10.454, 5.491], [1.917, 5.953, 7.95], [3.85, 1.557, 8.701], [6.113, 4.17, 6.45], [9.998, 0.978, 11.26], [6.722, 7.165, 10.022], [9.727, 6.491, 11.626], [5.584, 1.212, 11.31], [1.891, 1.73, 6.344], [5.171, 9.845, 7.63], [0.043, 2.447, 10.887], [8.015, 0.734, 7.161], [0.844, 2.901, 6.849], [8.949, 7.103, 12.868], [9.223, 9.119, 5.994], [2.683, 10.059, 7.776], [0.941, 3.118, 8.462], [0.012, 8.918, 9.669], [7.49, 8.484, 9.509], [2.395, 0.167, 6.29], [2.905, 1.193, 11.814], [7.078, 0.009, 12.98], [8.362, 2.306, 6.982], [0.191, 10.413, 10.256], [4.749, 7.971, 5.573], [0.517, 7.113, 6.111], [4.431, 6.442, 5.957], [9.017, 8.447, 10.016], [0.293, 8.938, 8.11], [9.149, 8.675, 13.169], [5.069, 9.499, 6.031], [7.671, 0.483, 19.096], [3.777, 0.269, 18.091], [8.99, 0.231, 17.43], [3.658, 9.036, 21.729], [4.775, 7.288, 22.017], [6.14, 0.285, 23.49], [2.296, 3.578, 19.766], [3.656, 5.542, 21.729], [4.773, 0.287, 22.015], [0.974, 4.415, 17.528], [10.105, 10.208, 15.345], [7.439, 9.031, 23.118], [3.658, 2.039, 21.727], [0.302, 7.249, 19.764], [8.908, 5.534, 21.729], [6.184, 2.031, 21.531], [8.583, 0.281, 23.54], [7.63, 1.113, 16.264], [6.531, 7.825, 16.363], [2.19, 9.035, 23.122], [1.05, 5.352, 19.419], [3.334, 3.789, 23.541], [2.889, 3.074, 13.361], [4.678, 3.391, 19.678], [8.583, 3.78, 23.539], [4.773, 3.79, 22.015], [8.588, 7.283, 23.546], [7.435, 2.03, 23.116], [1.403, 9.349, 16.163], [7.756, 8.94, 17.496], [4.48, 7.021, 16.047], [2.187, 2.037, 23.117], [1.496, 6.605, 14.354], [0.891, 3.788, 23.491], [8.91, 9.031, 21.728], [1.038, 9.175, 19.449], [5.096, 7.325, 19.903], [10.027, 7.283, 22.021], [10.023, 3.782, 22.016], [0.938, 9.026, 21.538], [7.438, 5.532, 23.118], [1.116, 8.772, 14.04], [6.647, 9.135, 19.351], [3.339, 7.29, 23.548], [0.794, 2.046, 19.358], [6.036, 6.354, 17.802], [2.72, 0.369, 16.303], [5.088, 0.32, 19.823], [6.186, 9.029, 21.534], [6.146, 7.283, 23.491], [4.05, 7.239, 18.109], [4.077, 4.643, 15.886], [6.141, 3.786, 23.489], [2.187, 5.538, 23.121], [2.805, 6.021, 18.871], [0.934, 2.031, 21.533], [7.284, 3.859, 19.306], [6.405, 2.111, 19.363], [6.186, 5.533, 21.533], [5.221, 9.069, 17.816], [0.936, 5.531, 21.535], [10.266, 3.766, 19.934], [10.271, 0.247, 19.931], [3.334, 0.289, 23.54], [8.907, 2.03, 21.725], [5.549, 0.944, 15.078], [0.896, 7.282, 23.496], [0.892, 0.287, 23.491], [2.241, 0.478, 19.394], [6.783, 5.836, 19.544], [7.771, 7.478, 19.773], [10.024, 0.282, 22.016], [3.548, 5.207, 11.873], [9.04, 6.124, 15.403], [2.685, 2.495, 12.172], [3.443, 6.108, 14.123], [10.306, 1.687, 17.682], [0.09, 9.351, 17.679], [7.817, 6.61, 15.499], [3.432, 3.19, 19.122], [1.14, 4.706, 15.209], [0.425, 4.854, 16.397], [2.69, 8.857, 18.161], [4.059, 5.887, 15.368], [3.214, 2.437, 17.962], [9.68, 5.465, 16.402], [1.728, 7.387, 16.13], [9.736, 6.377, 14.186], [6.285, 1.182, 16.25], [2.743, 3.043, 15.743], [1.631, 6.266, 12.329], [5.588, 1.475, 17.43]]}, "structure_after_r2SCAN": {"cell_angstrom": [10.5, 10.5, 29.0], "elements": "Si O O Si O O Si O O O O O O O O O O O Si Si O Si O O O O Si Si O O Si O O Si Si O Si O Si Si O O O O Si Si O O O O O O O Si Si O O O Si Si Si O O Si O O O Si O O O Si O Hf Hf O Hf O O O Hf O O Hf O O O O O O Hf Hf Hf O O O O Hf O Hf Hf O O Hf Hf O O Hf O Hf Hf O Hf O Hf O Hf O O O O O Hf O O Hf O O O Hf O O O O O O O O O O O Hf O Hf Sm B B O O O O B O B O B O O O O B Sm O O", "tags": "11011001011100100110111101100100010001010000011110010010001101101000101011122212211221222112121122221112122112222112111122112212112121122122111211111111111111111111", "positions_angstrom": [[5.772, 10.071, 13.863], [3.329, 6.489, 10.07], [6.627, 9.704, 5.595], [10.132, 9.637, 13.695], [7.414, 6.539, 12.5], [6.718, 4.893, 7.789], [4.509, 2.993, 8.502], [5.879, 2.953, 9.359], [7.6, 8.615, 7.887], [10.221, 0.434, 12.712], [5.559, 5.167, 11.536], [6.728, 9.75, 10.214], [5.556, 5.339, 5.452], [1.045, 4.351, 6.113], [3.958, 9.867, 10.122], [8.348, 3.036, 8.452], [1.243, 9.675, 5.726], [7.706, 4.775, 10.265], [0.662, 6.422, 10.953], [0.204, 8.68, 6.503], [4.488, 9.835, 12.858], [6.898, 0.405, 11.338], [6.142, 8.742, 14.635], [0.938, 7.862, 10.303], [4.457, 6.346, 7.572], [8.275, 1.166, 11.005], [4.144, 0.191, 11.517], [7.862, 9.688, 6.672], [9.864, 2.401, 6.416], [2.288, 3.14, 10.961], [4.021, 10.445, 8.612], [7.293, 3.114, 6.004], [2.915, 6.08, 5.479], [0.924, 3.414, 10.051], [3.371, 5.82, 8.634], [4.822, 3.277, 6.923], [7.117, 3.914, 9.033], [0.698, 5.009, 10.165], [1.555, 5.878, 6.368], [6.852, 5.922, 11.076], [3.652, 4.265, 9.052], [3.831, 10.454, 5.491], [1.917, 5.953, 7.95], [3.85, 1.557, 8.701], [6.113, 4.17, 6.45], [9.873, 0.999, 11.212], [6.722, 7.157, 10.012], [9.674, 6.463, 11.555], [5.448, 1.171, 11.295], [1.891, 1.73, 6.344], [5.171, 9.845, 7.63], [-0.102, 2.493, 10.893], [8.015, 0.734, 7.161], [0.844, 2.901, 6.849], [8.888, 7.037, 12.812], [9.223, 9.119, 5.994], [2.683, 10.059, 7.776], [0.941, 3.118, 8.462], [-0.034, 8.967, 9.656], [7.453, 8.492, 9.499], [2.395, 0.167, 6.29], [2.789, 1.008, 11.811], [7.018, -0.036, 12.891], [8.362, 2.306, 6.982], [0.121, 10.487, 10.189], [4.749, 7.971, 5.573], [0.517, 7.113, 6.111], [4.431, 6.442, 5.957], [8.971, 8.52, 10.034], [0.293, 8.938, 8.11], [9.024, 8.614, 13.087], [5.069, 9.499, 6.031], [7.549, 0.274, 18.954], [3.677, 0.032, 17.966], [8.915, 0.031, 17.321], [3.54, 8.801, 21.515], [4.657, 7.052, 21.804], [6.022, 0.049, 23.276], [2.203, 3.44, 19.671], [3.538, 5.306, 21.516], [4.655, 0.051, 21.802], [0.937, 4.111, 17.292], [9.958, 10.087, 15.248], [7.32, 8.795, 22.905], [3.54, 1.803, 21.514], [0.158, 7.012, 19.57], [8.79, 5.298, 21.516], [6.066, 1.795, 21.318], [8.464, 0.045, 23.327], [7.525, 0.951, 16.197], [6.454, 7.63, 16.202], [2.072, 8.799, 22.909], [0.916, 5.131, 19.221], [3.216, 3.553, 23.328], [2.763, 2.929, 13.274], [4.584, 3.202, 19.523], [8.464, 3.544, 23.326], [4.654, 3.554, 21.802], [8.469, 7.047, 23.333], [7.317, 1.794, 22.902], [1.3, 9.215, 16.004], [7.679, 8.736, 17.34], [4.427, 6.877, 15.842], [2.069, 1.801, 22.904], [1.43, 6.473, 14.238], [0.773, 3.552, 23.278], [8.791, 8.795, 21.515], [0.928, 8.938, 19.253], [4.951, 7.079, 19.693], [9.908, 7.047, 21.807], [9.904, 3.546, 21.803], [0.82, 8.79, 21.325], [7.32, 5.296, 22.905], [0.996, 8.703, 13.916], [6.543, 8.922, 19.168], [3.221, 7.054, 23.335], [0.762, 1.825, 19.15], [5.917, 6.143, 17.603], [2.618, 0.208, 16.171], [4.978, 0.083, 19.641], [6.068, 8.793, 21.321], [6.028, 7.047, 23.278], [3.929, 7.02, 17.892], [3.978, 4.502, 15.845], [6.023, 3.55, 23.276], [2.069, 5.302, 22.908], [2.642, 5.821, 18.613], [0.816, 1.795, 21.32], [7.189, 3.64, 19.092], [6.311, 1.911, 19.178], [6.067, 5.297, 21.32], [5.134, 8.856, 17.626], [0.817, 5.295, 21.322], [10.165, 3.521, 19.705], [10.149, 0.024, 19.69], [3.215, 0.053, 23.326], [8.789, 1.794, 21.512], [5.458, 0.745, 14.977], [0.778, 7.046, 23.283], [0.774, 0.051, 23.277], [2.139, 0.214, 19.279], [6.649, 5.609, 19.335], [7.64, 7.236, 19.581], [9.905, 0.046, 21.803], [3.498, 5.056, 11.768], [8.983, 5.981, 15.314], [2.579, 2.325, 12.102], [3.36, 5.896, 14.008], [10.301, 1.449, 17.463], [-0.02, 9.1, 17.496], [7.73, 6.373, 15.389], [3.317, 2.999, 19.033], [1.024, 4.588, 15.012], [0.353, 4.665, 16.221], [2.602, 8.657, 18.006], [3.982, 5.705, 15.244], [3.036, 2.183, 17.938], [9.646, 5.334, 16.316], [1.722, 7.273, 15.98], [9.685, 6.317, 14.122], [6.182, 1.005, 16.144], [2.581, 2.85, 15.675], [1.601, 6.293, 12.245], [5.441, 1.303, 17.293]]}, "notes_on_the_results": {"known_limit": "Where our DFT code holds a lanthanide's 4f shell in the core, it uses pslibrary's PAW files with an added f projector. That projector was set by agreement with VASP, so a repeat in VASP isn't wholly independent. "}, "run_times": ["melt and quench of 2 cells with the learned potential PET-MAD, 64 runs (164 atoms): 2,184 to 7,458 s each on 4 vCPUs (AMD EPYC, Intel Xeon).", "r²SCAN relaxation in our DFT code, 128 runs (164 atoms): 127 to 865 s each on 16 vCPUs (AMD EPYC, Intel Xeon).", "HSE06 single point in our DFT code, 4 runs (164 atoms): 640 to 742 s each on 16 vCPUs (AMD EPYC, Intel Xeon)."]}